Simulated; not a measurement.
{"material": "Dy on 4H-SiC(000-1)", "family": "contacts to silicon carbide", "design": {"semiconductor": "4H-SiC", "face": "(000-1)", "contact": "Dy"}, "name": "Dy on 4H-SiC(000-1)", "semiconductor": "4H-SiC", "semiconductor_face": "(000-1)", "contact": "Dy", "contact_structure": "hcp", "contact_space_group": "P6_3/mmc", "spin": "none, so any magnetic order is left out", "terminating_element": null, "segregated_element": null, "method": "Periodic cells of alternating semiconductor and contact, each with two interfaces and its own orientation of the contact, which takes the strain. The learned potential PET-MAD chose each cell's endings and arrangement. Our DFT code then relaxed all but the semiconductor's middle in r²SCAN (PAW, 480 eV). A barrier joins r²SCAN's Fermi level to the bulk's HSE06 band edges through the electrostatic potential in that middle, with spin–orbit coupling in the valence edge. It is the named face's, and the interface energy is the mean of that face's and the opposite one's. The interface energy is against the bulk semiconductor and the strained contact, whose strain energy is the learned potential's, at the chemical potentials given, which are in the middle of any range that is left free, and against the pure element for any added atoms. That with no reservoir has each cell at the potentials that favour it least, of those that the two crystals allow. A relaxation has settled once its forces are under 0.12 eV/Å and the next step promises under 0.03 eV, or once they are under 0.35 eV/Å and two steps have gained under 0.03 eV.", "check_against_measurements": {"summary": "This method failed its comparison with measurements on such contacts. Against 8 published barriers of cleanly laid or reacted contacts on bare 6H-SiC, it was 0.39 eV off (root mean square), and 0.18 eV too high on average. Seven more, on oxygen-covered 3C-SiC, were 0.71 eV too low. Over all 15, the difference between two contacts was 0.51 eV off, which is worse than the 0.41 eV of predicting none, and had the right sign in only 12 of 23 pairs that differ by 0.2 eV or more. Most compounds, and interface energies, are unchecked. The calculated gaps are 0.11 to 0.14 eV under the measured ones in Hara's thesis (Kyoto University). So these values are this method's, and aren't known to be a real contact's.", "properties": {}}, "known_limit": "Where our DFT code holds a lanthanide's 4f shell in the core, it uses pslibrary's PAW files with an added f projector. That projector was set by agreement with VASP, so a repeat in VASP isn't wholly independent.", "notes": ["with one cell, the barrier is that of the arrangement found, and another search could give a different one", "on this polar face the barrier is rough, as the potential's slope in the semiconductor's middle is followed in a straight line to the face", "the 4f electrons of Dy are held in the core, as for a trivalent atom", "every interface is clean and at 0 K; the search lets the outer 3 to 4 Å of each crystal mix, which for a reactive metal can take up most or all of the contact, as that may be only 11 Å thick", "the search is short and can miss the lowest arrangement, and the barriers have no image lowering or band bending", "the k-mesh is shifted to leave out the zone's centre, so states at a band's very edge aren't sampled; a negative barrier means that the Fermi level lies in the band, and its size is rough", "VASP supplied the band edges' small steps from the k-mesh to the true extrema, and the spin–orbit shift", "the learned potential was given Y in place of Dy", "the search could add or remove outer atoms, so the element that meets the contact needn't be the one that usually ends this face"], "electron_barrier_eV": 2.19, "hole_barrier_eV": 0.94, "hse06_band_gap_eV": 3.14, "interface_energy_J_per_m2": 0.74, "interface_energy_with_no_reservoir_J_per_m2": 1.0, "values_are": "means over the cells", "cells_without_a_result": 0, "barrier_standard_error_eV": 0.27, "barrier_standard_error_is": "from the 0.27 eV by which such a contact's cells usually scatter", "chemical_potentials_against_the_elements_eV": {"Si": -0.36, "C": -0.36, "Dy": 0.0}, "cells": [{"contact_face": "(0001)", "contact_strains_percent": [-2.2, -2.2], "area_angstrom2": 32.8, "formula": "C28Dy15Si31", "electron_barrier_eV": 2.19, "hole_barrier_eV": 0.94, "interface_energy_J_per_m2": 0.74, "rough_electron_barrier_at_the_opposite_face_eV": 1.22, "k_mesh": [6, 6, 1], "largest_force_eV_per_angstrom": 0.075, "relaxation_settled": true, "thickest_mixed_layer_angstrom": 0.0, "contact_atoms": 15, "contact_atoms_over_3.6_angstrom_from_the_semiconductors": 9, "structure_from_the_learned_potential": {"lattice_angstrom": [[6.152, 0.0, 0.0], [3.076, 5.327, 0.0], [1.717, 1.811, 34.1]], "species": ["Dy", "Dy", "Dy", "Dy", "Dy", "Dy", "Si", "Si", "C", "C", "C", "C", "Si", "Si", "Si", "Si", "Si", "Si", "C", "C", "C", "C", "Si", "Si", "Si", "Si", "C", "C", "C", "C", "Si", "Si", "Si", "Si", "C", "C", "C", "C", "Si", "Si", "Si", "Si", "C", "C", "C", "C", "Si", "Si", "Si", "Si", "C", "C", "C", "C", "Si", "Si", "Si", "Si", "C", "C", "C", "C", "Si", "Si", "Si", "Dy", "Dy", "Dy", "Dy", "Dy", "Dy", "Dy", "Dy", "Dy"], "cartesian_positions_angstrom": [[6.477, 3.541, -13.437], [3.421, 1.728, -13.384], [0.307, -0.043, -13.413], [4.465, 3.588, -10.45], [1.248, 1.809, -10.628], [4.424, -0.25, -10.38], [6.188, 3.529, -7.929], [2.993, 3.527, -7.914], [6.216, 1.781, -7.228], [3.05, 1.779, -7.214], [4.598, 4.369, -7.297], [7.672, 4.506, -7.292], [1.568, 0.819, -7.899], [4.637, 1.01, -7.85], [3.066, 1.777, -5.332], [4.608, 4.416, -5.369], [6.172, 1.777, -5.34], [7.681, 4.463, -5.364], [4.618, 0.901, -4.724], [6.156, 3.556, -4.731], [1.541, 0.867, -4.722], [3.061, 3.557, -4.731], [4.614, 0.888, -2.832], [6.152, 3.552, -2.832], [1.538, 0.888, -2.832], [3.076, 3.552, -2.832], [0.0, 0.0, -2.209], [7.69, 2.664, -2.209], [6.152, 5.327, -2.209], [4.614, 2.664, -2.209], [0.0, 0.0, -0.315], [7.69, 2.664, -0.315], [6.152, 5.327, -0.315], [4.614, 2.664, -0.315], [4.614, 0.888, 0.315], [6.152, 3.552, 0.315], [1.538, 0.888, 0.315], [3.076, 3.552, 0.315], [4.614, 0.888, 2.203], [6.152, 3.552, 2.203], [1.538, 0.888, 2.203], [3.076, 3.552, 2.203], [3.076, 1.776, 2.826], [4.614, 4.44, 2.826], [6.152, 1.776, 2.826], [7.69, 4.44, 2.826], [3.076, 1.769, 4.722], [4.618, 4.441, 4.721], [6.151, 1.776, 4.733], [7.685, 4.442, 4.721], [4.613, 0.885, 5.362], [6.151, 3.554, 5.36], [1.538, 0.886, 5.36], [3.075, 3.55, 5.341], [3.075, 3.546, 7.216], [6.151, 3.596, 7.262], [1.574, 0.863, 7.265], [4.578, 0.864, 7.268], [7.686, 2.661, 7.838], [0.0, -0.008, 7.84], [4.614, 2.663, 7.839], [3.076, -0.0, 7.932], [7.678, 2.691, 9.707], [4.625, 2.712, 9.708], [3.089, 5.252, 9.708], [3.087, 0.024, 10.443], [6.156, 1.757, 11.915], [3.078, 3.527, 11.943], [5.061, -0.001, 14.803], [5.152, 3.598, 14.803], [2.074, 1.721, 14.809], [6.138, 5.319, 17.723], [6.142, 1.778, 17.709], [3.073, 3.545, 17.718]]}, "structure_relaxed_in_r2scan": {"lattice_angstrom": [[6.152, 0.0, 0.0], [3.076, 5.327, 0.0], [1.757, 1.912, 33.595]], "species": ["Dy", "Dy", "Dy", "Dy", "Dy", "Dy", "Si", "Si", "C", "C", "C", "C", "Si", "Si", "Si", "Si", "Si", "Si", "C", "C", "C", "C", "Si", "Si", "Si", "Si", "C", "C", "C", "C", "Si", "Si", "Si", "Si", "C", "C", "C", "C", "Si", "Si", "Si", "Si", "C", "C", "C", "C", "Si", "Si", "Si", "Si", "C", "C", "C", "C", "Si", "Si", "Si", "Si", "C", "C", "C", "C", "Si", "Si", "Si", "Dy", "Dy", "Dy", "Dy", "Dy", "Dy", "Dy", "Dy", "Dy"], "cartesian_positions_angstrom": [[6.379, 3.472, -13.353], [3.372, 1.639, -13.179], [0.226, -0.171, -13.344], [4.416, 3.767, -10.229], [0.917, 1.707, -10.597], [4.416, -0.39, -10.226], [6.18, 3.518, -7.9], [2.941, 3.535, -7.881], [6.228, 1.779, -7.205], [3.044, 1.77, -7.236], [4.577, 4.345, -7.293], [7.641, 4.527, -7.274], [1.557, 0.79, -7.927], [4.661, 1.034, -7.864], [3.065, 1.773, -5.348], [4.601, 4.409, -5.367], [6.178, 1.777, -5.329], [7.671, 4.471, -5.355], [4.616, 0.905, -4.72], [6.15, 3.556, -4.726], [1.544, 0.863, -4.723], [3.053, 3.554, -4.733], [4.614, 0.888, -2.832], [6.152, 3.552, -2.832], [1.538, 0.888, -2.832], [3.076, 3.552, -2.832], [0.0, 0.0, -2.209], [7.69, 2.664, -2.209], [6.152, 5.327, -2.209], [4.614, 2.664, -2.209], [0.0, 0.0, -0.315], [7.69, 2.664, -0.315], [6.152, 5.327, -0.315], [4.614, 2.664, -0.315], [4.614, 0.888, 0.315], [6.152, 3.552, 0.315], [1.538, 0.888, 0.315], [3.076, 3.552, 0.315], [4.614, 0.888, 2.203], [6.152, 3.552, 2.203], [1.538, 0.888, 2.203], [3.076, 3.552, 2.203], [3.076, 1.776, 2.826], [4.614, 4.44, 2.826], [6.152, 1.776, 2.826], [7.69, 4.44, 2.826], [3.075, 1.772, 4.72], [4.617, 4.442, 4.72], [6.151, 1.776, 4.733], [7.685, 4.443, 4.72], [4.61, 0.887, 5.351], [6.152, 3.555, 5.35], [1.54, 0.887, 5.353], [3.075, 3.552, 5.333], [3.076, 3.554, 7.208], [6.15, 3.595, 7.253], [1.572, 0.868, 7.257], [4.576, 0.869, 7.255], [7.69, 2.667, 7.824], [-0.003, 0.0, 7.826], [4.612, 2.667, 7.825], [3.075, 0.001, 7.931], [7.721, 2.688, 9.681], [4.592, 2.678, 9.685], [3.06, 5.294, 9.685], [3.069, 0.0, 10.454], [6.167, 1.785, 11.85], [3.063, 3.545, 11.87], [5.029, 0.019, 14.66], [5.121, 3.636, 14.66], [2.059, 1.756, 14.708], [6.123, 5.317, 17.453], [6.097, 1.796, 17.466], [3.068, 3.58, 17.528]]}}], "notes_on_the_results": {"notes": ["the search could add or remove atoms at the chemical potentials given, as if from a reservoir, and the interface energy includes what that gained; had the two crystals been their only source, with pure elements left over, the same cells would give 1.00 J/m², or less if those elements reacted in turn"]}, "run_times": ["structure search with the learned potential PET-MAD (74 atoms): 291 s on 16 vCPUs (Intel Xeon).", "r²SCAN relaxation in our DFT code (74 atoms): 131 s on 16 vCPUs (AMD EPYC).", "r²SCAN single point in our DFT code (74 atoms): 147 s on 16 vCPUs (AMD EPYC)."]}